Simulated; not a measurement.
{"reaction": "Al(NiPr2)3 → Al(NiPr2)2 + NiPr2", "what": "Loss of NiPr2 from tris(diisopropylamido)aluminium as a radical, in the gas", "ligands": {"NiPr2": "diisopropylamido"}, "about": "Each species is calculated as one uncharged molecule in vacuum, in its lowest form found, whatever its form in a real solid, liquid or vapour. Molecules are chosen to fill series, and some have never been made.", "series": ["Loss of NiPr2 from M(NiPr2)3 as a radical, in the gas", "Loss of X from AlX3 as a radical, in the gas", "Loss of NiPr2 from Al(NiPr2)Z2 as a radical, in the gas"], "method": {"program": "The DFT code, in Gaussian basis sets, with all electrons and scalar relativity (X2C).", "structures": "Shapes, conformers and spins were searched with the learned potential OrbMol-v2. The lowest few of each spin were then relaxed in PBE0-D3(BJ), which also gave the harmonic vibrations. That used x2c-TZVPPall on C and H, and the energies' basis on other atoms.", "energies": "Single points on those structures, each with a search for lower electronic states, in x2c-TZVPPall (quadruple zeta from K on) with added diffuse functions, and with no counterpoise correction. Open shells are unrestricted, and so is a singlet where that lowers it. Each species has the spin that is lowest in ωB97M-V, which is the main method. ωB97M(2) is a double hybrid.", "thermal_terms": "An ideal gas at 1 bar, of rigid rotors with PBE0-D3(BJ)'s unscaled harmonic vibrations. The entropy of modes under about 100 cm⁻¹ is damped by Grimme's formula. Only one conformer counts, so entropies and free energies of floppy molecules are rough. All the methods share these terms, and the spin–orbit shift.", "charges_and_bond_orders": "Intrinsic charges and spin populations come from the DFT code's own form of intrinsic atomic orbitals, and bond orders are Wiberg–Mayer indices in similar orbitals.", "spin_orbit_coupling": "Only degenerate radicals' first-order lowering is counted, from their PBE0 orbitals, or for a free atom from the DFT code's built-in PBE atom."}, "check_against_measurements": "This reaction counts as unchecked, as the check had too few cases like it. On 36 measured main-group bond enthalpies (nearly all to H, halogens or alkyls, and none of them to Ga or In), ωB97M-V is off by a mean of 10 kJ/mol (3.1%), and passes the marks that were set beforehand.", "check_of_the_search": "Of 139 random reactions that were searched again, with 2.5 times the effort and other random starts, 0 of 263 species and 2 of 32 saddles came out over 4 kJ/mol lower. The largest fall in a barrier was 41 kJ/mol (13%). The reaction enthalpies moved by a mean of 0.1 kJ/mol (0.04%). That leaves out 1 whose repeat hadn't ended.", "products_less_reactants": {"enthalpy_at_298_K_kJ_per_mol": {"ωB97M-V": 381.2, "PBE0-D3(BJ)": 342.8, "r²SCAN-D4": 326.3, "ωB97M(2)": 368.3}, "agreement": "The 4 values agree on its sign. They span 55 kJ/mol, or 14% of ωB97M-V's.", "its_parts_kJ_per_mol": {"ωB97M-V electronic energy": 394.1, "spin–orbit shift": 0.0, "PBE0-D3(BJ) zero-point energy": -15.7, "heating to 298 K": 2.8}, "PBE0-D3(BJ)_entropy_at_298_K_J_per_mol_K": 238, "ωB97M-V_Gibbs_energy_at_1_bar_kJ_per_mol": {"298 K": 310, "500 K": 263, "700 K": 217}, "D3(BJ)_dispersion's_part_of_PBE0's_value_kJ_per_mol": 47.3}, "the_broken_bond_in_PBE0-D3(BJ)": {"ligand": "NiPr2", "distances_Å": {"Al–N": 1.805}, "bond_order": 0.8, "relaxed_force_constant_N_per_m": 327, "ligand's_intrinsic_charge_e": -0.36, "ligand's_Bader_charge_e": -0.82, "electronic_energy_to_part_the_unrelaxed_fragments_kJ_per_mol": 379, "their_relaxation_afterwards_kJ_per_mol": {"the rest": -12, "the ligand": -13}}, "ceilings_on_the_rate": {"method": "A rough ceiling, as no path was searched: the equilibrium constant, times the rate at which the two products would rejoin if every collision of hard spheres 5 Å across did so, and at most kT/h. A barrier to rejoining, a change of spin or the need to line up makes the real rate lower, perhaps by powers of ten. It's the forward rate alone, in the high-pressure limit, so a small molecule at a reactor's pressure can be far slower, and a surface far faster. The rates aren't checked against measurements, and an error of 10 kJ/mol changes one 8-fold at 300 °C. The methods share their entropies, whose error can be tenfold too, and isn't in the spread.", "200 °C": {"log10_of_the_rate_per_s": {"ωB97M-V": -20.0, "PBE0-D3(BJ)": -15.8, "r²SCAN-D4": -14.0, "ωB97M(2)": -18.6}, "spread_across_methods_in_powers_of_ten": 6.1, "in_ωB97M-V": {"set_by": "the products' parting", "ΔH_kJ_per_mol": 380, "log10_of_the_prefactor_of_exp(−ΔH/RT)_per_s": 21.9}}, "300 °C": {"log10_of_the_rate_per_s": {"ωB97M-V": -12.8, "PBE0-D3(BJ)": -9.3, "r²SCAN-D4": -7.8, "ωB97M(2)": -11.6}, "spread_across_methods_in_powers_of_ten": 5.0, "in_ωB97M-V": {"set_by": "the products' parting", "ΔH_kJ_per_mol": 379, "log10_of_the_prefactor_of_exp(−ΔH/RT)_per_s": 21.7}}, "400 °C": {"log10_of_the_rate_per_s": {"ωB97M-V": -7.7, "PBE0-D3(BJ)": -4.7, "r²SCAN-D4": -3.5, "ωB97M(2)": -6.7}, "spread_across_methods_in_powers_of_ten": 4.3, "in_ωB97M-V": {"set_by": "the products' parting", "ΔH_kJ_per_mol": 377, "log10_of_the_prefactor_of_exp(−ΔH/RT)_per_s": 21.6}}}, "species": [{"species": "Al(NiPr2)3", "name": "tris(diisopropylamido)aluminium", "formula": "C18H42AlN3", "spin": "singlet", "starts_relaxed": {"by the learned potential": 72, "by DFT, until clearly higher": 2}, "in_PBE0-D3(BJ)": {"bonds_to_the_centre": [{"ligand": "NiPr2", "count": 3, "distances_Å": {"Al–N": 1.804}, "bond_order": 0.84, "relaxed_force_constant_N_per_m": 329, "ligand's_intrinsic_charge_e": -0.38}], "angles_degrees": {"N–Al–N": [115, 122, 123]}, "centre's_charge_e": {"intrinsic": 1.1, "Bader": 2.44}, "dipole_moment_D": 0.26, "highest_filled_level_eV": -5.64, "orbital_gap_eV": 5.41, "zero_point_energy_kJ_per_mol": 1539.6, "entropy_at_298_K_J_per_mol_K": 767, "strongest_harmonic_infrared_bands_[cm⁻¹,km/mol]": [[1001, 164], [1220, 312], [3047, 111], [3122, 299], [3132, 223]], "atoms_Å": "Al 0.000 0.000 0.000; C 3.569 0.130 -0.559; C 2.558 -0.865 -1.125; C 2.134 -0.446 -2.525; N 1.429 -1.077 -0.228; C 1.471 -2.331 0.524; C 2.737 -2.533 1.354; C 1.233 -3.549 -0.368; H 4.445 0.219 -1.206; H 3.120 1.123 -0.469; H 3.902 -0.172 0.434; H 3.082 -1.821 -1.236; H 1.589 0.500 -2.508; H 1.480 -1.196 -2.970; H 3.007 -0.322 -3.171; H 0.633 -2.292 1.227; H 2.650 -3.438 1.959; H 2.915 -1.693 2.025; H 3.618 -2.650 0.719; H 1.229 -4.469 0.222; H 0.275 -3.470 -0.883; H 2.014 -3.649 -1.125; C -1.418 0.254 -3.728; C -1.737 0.107 -2.243; C -1.717 -1.369 -1.880; N -0.836 0.836 -1.364; C -0.577 2.219 -1.713; C -1.834 3.075 -1.827; C 0.384 2.826 -0.705; H -0.407 -0.099 -3.942; H -2.120 -0.338 -4.319; H -1.494 1.287 -4.068; H -2.769 0.466 -2.097; H -2.495 -1.916 -2.415; H -0.751 -1.812 -2.131; H -1.903 -1.529 -0.810; H -0.074 2.263 -2.693; H -2.528 2.677 -2.568; H -2.362 3.128 -0.873; H -1.575 4.092 -2.130; H -0.057 2.858 0.294; H 0.660 3.843 -0.984; H 1.315 2.248 -0.654; C -2.149 2.062 2.034; C -1.893 0.563 2.149; C -2.992 -0.199 1.425; N -0.563 0.158 1.701; C 0.402 -0.067 2.776; C 0.709 1.188 3.589; C 0.025 -1.216 3.710; H -1.370 2.642 2.527; H -2.178 2.353 0.984; H -3.110 2.329 2.482; H -1.975 0.304 3.210; H -2.845 -1.277 1.521; H -3.000 0.061 0.364; H -3.975 0.052 1.831; H 1.334 -0.349 2.281; H 1.507 0.990 4.309; H -0.164 1.523 4.154; H 1.028 2.003 2.938; H 0.856 -1.450 4.378; H -0.224 -2.116 3.146; H -0.833 -0.967 4.339"}}, {"species": "Al(NiPr2)2", "name": "bis(diisopropylamido)aluminium", "formula": "C12H28AlN2", "spin": "doublet", "⟨S²⟩_in_ωB97M-V": 0.752, "starts_relaxed": {"by the learned potential": 68, "by DFT, until clearly higher": 2}, "in_PBE0-D3(BJ)": {"bonds_to_the_centre": [{"ligand": "NiPr2", "count": 1, "distances_Å": {"Al–N": 1.796}, "bond_order": 0.96, "relaxed_force_constant_N_per_m": 330, "ligand's_intrinsic_charge_e": -0.34}, {"ligand": "NiPr2", "count": 1, "distances_Å": {"Al–N": 1.817}, "bond_order": 0.87, "relaxed_force_constant_N_per_m": 289, "ligand's_intrinsic_charge_e": -0.33}], "angles_degrees": {"N–Al–N": [117]}, "centre's_charge_e": {"intrinsic": 0.67, "Bader": 1.61}, "centre's_intrinsic_spin_population": 0.8, "dipole_moment_D": 0.97, "highest_filled_level_eV": -4.71, "orbital_gap_eV": 3.16, "zero_point_energy_kJ_per_mol": 1021.3, "entropy_at_298_K_J_per_mol_K": 615, "strongest_harmonic_infrared_bands_[cm⁻¹,km/mol]": [[1211, 163], [3041, 118], [3107, 117], [3118, 133], [3125, 169]], "atoms_Å": "Al 0.000 0.000 0.000; C 2.447 0.541 -2.977; C 1.391 1.247 -2.132; C 0.897 2.516 -2.818; N 0.302 0.357 -1.734; C -0.532 -0.162 -2.815; C -0.533 -1.685 -2.833; C -1.955 0.378 -2.745; H 3.279 1.214 -3.197; H 2.840 -0.330 -2.452; H 2.039 0.202 -3.932; H 1.876 1.553 -1.200; H 0.186 3.044 -2.180; H 0.402 2.297 -3.766; H 1.732 3.188 -3.032; H -0.102 0.173 -3.765; H -0.958 -2.073 -1.902; H -1.131 -2.075 -3.661; H 0.484 -2.070 -2.924; H -1.956 1.469 -2.759; H -2.561 0.019 -3.581; H -2.435 0.054 -1.817; C -0.086 2.642 1.442; C 0.876 1.682 2.121; C 0.288 1.180 3.437; N 1.217 0.609 1.205; C 2.428 -0.125 1.528; C 2.414 -1.485 0.850; C 3.685 0.646 1.131; H -0.375 3.458 2.107; H 0.354 3.066 0.537; H -1.015 2.123 1.161; H 1.790 2.246 2.355; H -0.670 0.687 3.253; H 0.126 2.002 4.139; H 0.949 0.457 3.918; H 2.473 -0.301 2.612; H 1.572 -2.090 1.198; H 2.336 -1.372 -0.238; H 3.333 -2.039 1.050; H 3.692 1.647 1.564; H 4.585 0.129 1.472; H 3.738 0.747 0.044"}}, {"species": "NiPr2", "name": "diisopropylaminyl radical", "formula": "C6H14N", "smiles": "CC(C)[N]C(C)C", "spin": "doublet", "⟨S²⟩_in_ωB97M-V": 0.754}], "run_times": ["search over shapes, conformers and spins, with the learned potential OrbMol-v2, 3 runs (21 to 64 atoms): 61 to 1,420 s each on 4 vCPUs (AMD EPYC).", "PBE0-D3(BJ) relaxations and vibrations, in the DFT code (64 atoms): 754 s on 32 vCPUs (AMD EPYC).", "single points in four functionals, with PBE0's charges and bond orders, in the DFT code (64 atoms): 507 s on 32 vCPUs (AMD EPYC).", "PBE0-D3(BJ) relaxations and vibrations, in the DFT code (43 atoms): 740 s on 16 vCPUs (AMD EPYC).", "single points in four functionals, with PBE0's charges and bond orders, in the DFT code (43 atoms): 255 s on 16 vCPUs (AMD EPYC).", "PBE0-D3(BJ) relaxations and vibrations, in the DFT code (21 atoms): 71 s on 8 vCPUs (AMD EPYC).", "single points in four functionals, with PBE0's charges and bond orders, in the DFT code (21 atoms): 65 s on 8 vCPUs (AMD EPYC).", "PBE0-D3(BJ) single points of the two unrelaxed fragments, in the DFT code (43 atoms): 17 s on 16 vCPUs (AMD EPYC)."]}